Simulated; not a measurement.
{"formula": "C8H10CuN6S2", "space_group": "P-1", "property": "magnetic ground state among collinear orders", "method": {"name": "r²SCAN+rVV10", "program": "dft", "known_error": "On insulators without a U in our tests, it told rightly whether a magnet has a net moment or is an antiferromagnet in 124 of 135, missed measured ordered moments by 0.4 μB on average, and gave an order to 9 of 22 that really have none. Its competing phases and elements may have used any of our builds. Put on one zero, their energies agreed within 0.13 meV per atom in nine of ten, but about one magnetic run in fifty ended in another state."}, "notes": ["The moments are spins alone, and a site's is that within a sphere whose radius is about 0.4 of its atom's shortest bond.", "A label such as N2 counts that element's sites, in the structure's order.", "Without a U, the gap in r²SCAN+rVV10 of a compound with moments on an open d shell can be several times too narrow."], "caution": "Some of these results are doubtful; see the notes after them.", "values": {"magnetic_order": "antiferromagnetic", "kind_of_order_is_decided_in_this_method": false, "net_moment_μB_per_formula_unit": 0.0, "site_moments_μB": {"Cu": [0.66, -0.66], "N2": [0.06, -0.06], "N5": [0.03, -0.03], "N6": [0.03, -0.03]}, "list_of_orders": [{"order": "spins opposed in all of the Cu–Cu pairs at 4.03 Å, all at 5.54 Å, all at 6.22 Å and none at 8.77 Å", "energy_meV_per_magnetic_atom": -0.1}, {"order": "spins opposed in all of the Cu–Cu pairs at 4.03 Å, none at 5.54 Å, none at 6.22 Å and all at 8.77 Å", "energy_meV_per_magnetic_atom": -0.1}, {"order": "the ground state's order (spins opposed in all of the Cu–Cu pairs at 4.03 Å, all at 5.54 Å, all at 6.22 Å and all at 8.77 Å)", "energy_meV_per_magnetic_atom": -0.1}, {"order": "spins opposed in all of the Cu–Cu pairs at 4.03 Å, none at 5.54 Å, none at 6.22 Å and none at 8.77 Å", "energy_meV_per_magnetic_atom": -0.1}, {"order": "parallel spins", "energy_meV_per_magnetic_atom": 0}]}, "structure": {"cell": {"a": 7.032, "b": 8.637, "c": 11.29, "alpha": 70.93, "beta": 80.98, "gamma": 63.21}, "sites": [["Cu", "2i", 0.2518, 0.4168, 0.3856], ["C", "2i", 0.0388, 0.1994, 0.7196], ["C", "2i", 0.2361, 0.6281, 0.0474], ["C", "2i", 0.2388, 0.4461, 0.104], ["C", "2i", 0.2564, 0.0987, 0.3704], ["C", "2i", 0.2537, 0.324, 0.0417], ["C", "2i", 0.2567, 0.1708, 0.1323], ["C", "2i", 0.2776, 1.0006, 0.1163], ["C", "2i", 0.3005, 0.5135, 0.6084], ["N", "2i", 0.1254, 0.6774, 0.3175], ["N", "2i", 0.2317, 0.3723, 0.227], ["N", "2i", 0.2408, 0.2047, 0.2447], ["N", "2i", 0.2449, 0.9414, 0.3987], ["N", "2i", 0.2807, 0.1697, 0.4485], ["N", "2i", 0.2923, 0.4299, 0.5471], ["H", "2i", 0.079, 0.7352, 0.0567], ["H", "2i", 0.13, 0.9842, 0.1422], ["H", "2i", 0.2262, 0.8901, 0.3353], ["H", "2i", 0.2756, 0.6484, 0.948], ["H", "2i", 0.2623, 0.3461, 0.9415], ["H", "2i", 0.2882, 0.0981, 0.5407], ["H", "2i", 0.2699, 0.8604, 0.4887], ["H", "2i", 0.309, 1.0062, 0.0177], ["H", "2i", 0.3496, 0.6423, 0.094], ["H", "2i", 0.4084, 0.882, 0.1714], ["S", "2i", 0.2533, 0.022, 0.7741], ["S", "2i", 0.3125, 0.6293, 0.6928]], "relaxed_in": "r²SCAN+rVV10", "starting_structure": "a measured one from the Crystallography Open Database"}, "ground_state": {"method": "r²SCAN+rVV10", "program": "dft", "energy_above_hull_meV_per_atom": 198}, "notes_on_the_results": {"notes": ["By their coarse meshes of k-points, the list's energies can be several meV off.", "The lowest orders that were compared lie within 1 meV per magnetic atom of each other, so in this method the crystal would order only below about 10 K, if at all, unless other pairs of spins couple more strongly.", "The crystal's relaxation moved far from the starting structure.", "Its volume ends 6% smaller than in the measured structure from which it began. The calculation leaves out thermal and zero-point expansion.", "The magnetic order is undecided, since the lowest states are too close to rank with confidence. One of them has a net moment of 1.0 μB per formula unit, and the values are for another. Spins are opposed in all of the Cu–Cu pairs at 4.03 Å and in all at 5.54 Å. The spins form alternating (100) layers, 3.2 Å apart.", "This is the lowest state found from 22 collinear starts. The list's distances and energies, per Cu, are from rougher runs with fewer k-points, on the structure relaxed from parallel spins. With the full k-points, and relaxed only where that promised a gain, this state lies 0.1 meV per Cu below parallel spins. Relaxing this order promised next to no gain, so its structure is the one to which the parallel start relaxed. The gap depends on the order: in r²SCAN+rVV10 and on the same k-points, another state, with a net moment of 1.0 μB per formula unit, has a gap that is 0.08 eV narrower. The list leaves out further states, from −0.1 up."]}}